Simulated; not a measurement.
{"formula": "Pd5CuBi2", "space_group": "Pmma", "property": "electric field gradients and quadrupole couplings", "method": {"name": "r²SCAN", "program": "dft", "known_error": "In our tests on 74 crystals, 83 quadrupole couplings of various elements lay typically 10% from the measured ones, and within 25% four times in five, though small ones can be far off."}, "notes": ["Spin–orbit coupling is left out, which can move the gradients at and beside Bi. In our tests it moved some heavy elements' by next to nothing, and Bi's in Bi₂Se₃ by over half."], "caution": "Some of these results are doubtful; see the notes after them.", "values": {"sites": null}, "structure": {"cell": {"a": 9.408, "b": 5.904, "c": 4.914}, "sites": [["Pd", "2e", 0.25, 0, 0.1296], ["Pd", "4g", 0, 0.2564, 0], ["Pd", "4k", 0.25, 0.256, 0.636], ["Cu", "2d", 0, 0.5, 0.5], ["Bi", "2c", 0, 0, 0.5], ["Bi", "2f", 0.25, 0.5, 0.1309]], "relaxed_in": "r²SCAN", "starting_structure": "a calculated one, made by putting other elements into a structure from the Materials Project or the Crystallography Open Database and relaxing it with the learned potential PET-OMat"}, "ground_state": {"method": "r²SCAN", "program": "dft", "energy_above_hull_meV_per_atom": 49, "magnetic_order": "none"}, "notes_on_the_results": {"notes": ["The gradients are for atoms at rest. Vzz is the tensor's principal value of largest size, in 10²¹ V/m², and η its asymmetry. C_Q is the size of eQVzz/h, for ²⁰⁹Bi, which has spin 9/2 and Q = −422 mb (arXiv:2503.19488). A site's number counts its element's sites in the structure's order. None is given as a value, since a gradient at Bi didn't settle.", "At Bi1, Vzz = +9.20 along b (towards a neighbouring Cu) and η = 0.57, so ²⁰⁹Bi has C_Q = 93.9 MHz and its highest NQR line at 15.2 MHz. A coarser mesh of k-points changes it by 7%.", "The gradient at Bi2 didn't settle, since its Vzz of about −1.01 changes by 0.73 on a coarser mesh of k-points.", "By Löwdin's projections, Bi1's p orbital along the axis of Vzz holds 1.07 electrons, and the two across it 1.08 each on average. These counts move charge from anions to cations, so they compare only between sites with like neighbours, and to about 0.03 electron. In our tests an imbalance of under 0.2 electron followed the gradient poorly.", "Vzz at other sites: Pd1 +2.36, Pd2 +4.11, Pd3 −1.88, Cu −3.18.", "At another element's site that isn't called unsure, a coarser mesh of k-points may change the gradient by up to a quarter, or by 0.04 × 10²¹ V/m² where it is small."]}, "run_times": {"this_property": ["r²SCAN single point with electric field gradients, 2 runs (16 atoms, 800 eV cutoff): 28 s (336 k-points) and 2.0 min (700 k-points) on 16 vCPUs.", "r²SCAN single point (16 atoms, 336 k-points): 46 s on 16 vCPUs (Intel Xeon).", "Together these used 52 vCPU-minutes."]}}